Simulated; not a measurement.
{"formula": "AgAlSe2", "space_group": "I-42d", "property": "core-level shift in X-ray photoemission", "of": {"line": "Ag 3d", "reference": "silver, in space group 225"}, "method": {"name": "r²SCAN without spin–orbit coupling, with a core electron taken out of one atom in a supercell of 64 atoms, and the valence electrons relaxed (ΔSCF). Our own script subtracts the reference crystal's result", "program": "VASP 6.6.1, with our DFT code and pydefect 0.10.1 for a charged supercell's images", "known_error": "In our tests on 31 lines of mostly covalent crystals with a gap and no oxygen or halogen, it missed the measured shifts by 0.3 eV on average, usually too high, and by about 0.9 in diamond, AlN and ZnS, while in ionic oxides most shifts were about 1 eV too high."}, "notes": ["The hole leaves the supercell charged. The screening part includes a correction of +0.29 eV for its periodic images, with the electrons' permittivity of 5.9 to 6.2 that our DFT code gives in r²SCAN.", "Counted from the valence band's top, as the known error's measurements of such crystals are too, a shift tells as much of that top as of the atom's charge. Counted from the Fermi level, as most spectra are, the line would lie higher by up to that top's real distance from the conduction band. The top is r²SCAN's, whose error differs between kinds of state, so a small shift between two crystals with unlike tops may be the functional's.", "A positive shift is a higher binding energy than the reference's. The initial-state part is from the level's depth in the ground state, and the screening part is positive where the hole is screened less well than in the reference. Satellites, vibrations and surfaces are left out.", "The level's depth is from the crystal's own cell, and the screening part from two runs of the supercell with the same settings, with the hole and without. There the hole's atom is a species of its own, and the others may have softer PAW files.", "The reference was calculated at its measured structure.", "The remaining notes are on the crystal's structure and ground state.", "r²SCAN puts Cu's and Ag's filled d levels too high, so such a compound's gap is typically 0.6 to 1.1 eV too narrow, and can close."], "structure": {"cell": {"a": 6, "c": 10.939}, "sites": [["Ag", "4a", 0, 0, 0], ["Al", "4b", 0, 0, 0.5], ["Se", "8d", 0.2876, 0.25, 0.125]], "relaxed_in": "r²SCAN", "starting_structure": "a measured one from the Crystallography Open Database"}, "values": {"binding_energy_from_the_valence_band_top_eV": 367.28, "binding_energy_shift_eV": -1.02, "initial_state_part_eV": -2.05, "screening_part_eV": 1.04, "counted_from": "the valence band's top", "reference_counted_from": "the Fermi level"}, "ground_state": {"method": "r²SCAN", "program": "our DFT code", "energy_above_hull_meV_per_atom": 0, "magnetic_order": "none"}, "run_times": {"this_property": ["Our DFT code, r²SCAN DFPT permittivity and Born charges with their ground state (8 atoms, 5×5×5 k-mesh, 5×5×5 k-mesh for the density and further k-points of its own for the field's response): 20 s on 16 vCPUs (AMD EPYC).", "pydefect, image-charge correction: 2 s on 4 vCPUs (AMD EPYC).", "Its runs, timed or not, include those on its reference."]}}